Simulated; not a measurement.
{"formula": "CeCrTiO6", "space_group": "P4_2nm", "property": "magnetic ordering temperature, exchange couplings and magnons", "method": {"name": "r²SCAN+U (U = 1 eV on Ce, 1 eV on Cr and 1.4 eV on Ti) fit to collinear orders' energies, with a classical Monte Carlo", "program": "The DFT code and UppASD 6.0.2", "known_error": "On oxides and fluorides with a U it was mostly too low, and came within a quarter of the measured ordering temperature for 7 of 9 in our first test but only 1 of 11 in a second, where it gave 0.1 to 2 times the measured one, and it was far too high for a ferromagnetic iodide."}, "notes": ["The couplings are from the energies of collinear orders, with the relaxed crystal held. 12 runs were made, in cells of up to 36 atoms. The k-meshes have 50 to 100 points.", "The magnons are from linear spin-wave theory without anisotropy.", "The Curie–Weiss temperature is much rougher than an ordering temperature, and can have the wrong sign where couplings compete.", "A coupling's neighbours are the number of such pairs that an atom of its first site has, on average.", "With the same couplings, quantum spins S would have mean-field and Curie–Weiss temperatures (S + 1)/S times as large as these classical ones.", "With a U the couplings and magnons may still be too strong. Classical spins order too low, which can hide that in the temperature.", "The remaining notes are on the crystal's structure and ground state.", "r²SCAN+U can choose the wrong magnetic order, or give one to a crystal that really has none."], "structure": {"cell": {"a": 4.7, "c": 9.52}, "sites": [["Ce", "2a", 0, 0, 0], ["Cr", "2a", 0, 0, 0.3284], ["Ti", "2a", 0, 0, 0.6618], ["O", "4c", 0.1748, 0.1748, 0.494], ["O", "4c", 0.2094, 0.2094, 0.1848], ["O", "4c", 0.2161, 0.2161, 0.8111]], "relaxed_in": "r²SCAN+U (U = 1 eV on Ce, 1 eV on Cr and 1.4 eV on Ti)", "starting_structure": "a calculated one from the Alexandria database"}, "values": {"curie_temperature_K": 41, "mean_field_temperature_K": 52, "curie_weiss_temperature_K": 52, "model_keeps_the_order": true, "magnon_bandwidth_meV": 21, "spin_wave_stiffness_meV_Å2": 64, "exchange_stiffness_pJ_per_m": 0.49, "mean_spins_with_what_they_induce_μB": {"Cr": 2.0}, "chief_couplings": [{"pair": "Cr–Cr", "distance_Å": 4.7, "neighbours": 4, "J_meV": 1.74}, {"pair": "Cr–Cr", "distance_Å": 5.81, "neighbours": 4, "J_meV": 0.88}, {"pair": "Cr–Cr", "distance_Å": 5.81, "neighbours": 4, "J_meV": 0.43}, {"pair": "Cr–Cr", "distance_Å": 6.65, "neighbours": 2, "J_meV": 0.62}]}, "ground_state": {"method": "r²SCAN+U", "program": "dft", "energy_above_hull_meV_per_atom": 182, "magnetic_order": "ferromagnetic"}, "notes_on_the_results": {"notes": ["They are fitted to E = −Σ J e·e over pairs of unit vectors, so a positive J favours parallel spins. There are 4 couplings, out to 6.6 Å, which take in those of longer bonds. The fit has no separate term for one bond within that reach, at 6.65 Å, so its coupling is either missing or taken in by others. The fit misses the energies by 0.01 meV per spin, where those energies span 10 meV per spin.", "All of one atom's couplings add up to: Cr +13.4 meV.", "In the model this order is stable against every small turn, so no spiral, canting or other order lies lower.", "The remaining notes are on the crystal's structure and ground state.", "In our tests on oxides of tetravalent or pentavalent Cr, so narrow a gap in r²SCAN with a U was typically a quarter of HSE06's. So it may be several times too narrow, though the only one that we could set against measurement was too wide."]}, "run_times": {"this_property": ["r²SCAN+U single point, 2 runs (18 atoms, 100 k-points, spin-polarised): 2.1 to 3.3 min each on 4 vCPUs (Intel Xeon).", "r²SCAN+U single point, 10 runs (36 atoms, spin-polarised): from 39 s (75 k-points) to 2.2 min (50 k-points) on 16 vCPUs, summing to 16 min.", "UppASD, classical Heisenberg Monte Carlo temperature scan with the model's ground state and spin waves (2 spins and 14 couplings per cell, supercells of some thousands of spins): 19 s on 16 vCPUs (AMD EPYC).", "Together these used 4.7 vCPU-hours."]}}